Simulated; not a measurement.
{"formula": "Ba3PdBi2", "space_group": "Pnma", "property": "spin–orbit splittings at the band edges", "method": {"name": "r²SCAN with spin–orbit coupling", "program": "dft", "known_error": "In our tests on 11 semiconductors with no atom heavier than tellurium, r²SCAN's split-off energies were typically 5% under the measured ones (in Carrier and Wei, arXiv:cond-mat/0403409), while its gaps are usually too narrow, and its spin splittings have had only one test against measurement (Sakano et al., arXiv:1205.3005)."}, "notes": ["The bands, and so the gap, were made self-consistent with spin–orbit coupling, with no atom moved.", "The crystal has an inversion, which with time reversal keeps every level twofold, so no band's spins are split.", "Coordinates of k are in the reciprocal axes of the conventional cell.", "The remaining notes are on the crystal's structure and ground state.", "The ground state's band edges weren't searched for again with spin–orbit coupling, so its gap with that may be too wide. The ground state's two gaps alone don't show whether spin–orbit coupling has inverted the bands.", "Without spin–orbit coupling, the gap in r²SCAN+rVV10 of a compound of Pb, Bi or Po can be far wider than the real one, as it is in PbTe and Bi₂Te₃.", "With spin–orbit coupling a gap in r²SCAN+rVV10 is usually too narrow, unless the bands are inverted, so it needn't be nearer the real one than the gap without."], "caution": "Some of these results are doubtful; see the notes after them.", "values": {"r²SCAN_gap_without_the_coupling_eV": 0.41, "r²SCAN_gap_with_the_coupling_eV": 0.28, "valence_top_at": "near k = (0.25, 0, 0)", "conduction_bottom_at": "near k = (0, 0, 0.08)", "valence_spin_splitting_meV": 0, "valence_spin_splitting_coefficient_α_eV_Å": 0, "conduction_spin_splitting_meV": 0, "conduction_spin_splitting_coefficient_α_eV_Å": 0}, "structure": {"cell": {"a": 13.726, "b": 4.988, "c": 13.078}, "sites": [["Ba", "4c", 0.0543, 0.25, 0.1221], ["Ba", "4c", 0.2281, 0.25, 0.7978], ["Ba", "4c", 0.3854, 0.25, 0.0499], ["Pd", "4c", 0.1208, 0.25, 0.364], ["Bi", "4c", 0.2978, 0.25, 0.4905], ["Bi", "4c", 0.4833, 0.25, 0.8062]], "relaxed_in": "r²SCAN+rVV10", "starting_structure": "a calculated one from the Alexandria database"}, "ground_state": {"method": "r²SCAN+rVV10", "program": "dft", "energy_above_hull_meV_per_atom": 4, "magnetic_order": "none"}, "notes_on_the_results": {"notes": ["In so narrow a gap the coupling may have inverted the bands, which this calculation doesn't check.", "Without the coupling, neither edge is a threefold level that lies clear of the other bands, so no split-off energy is given."]}, "run_times": {"this_property": ["r²SCAN single point, 2 runs (24 atoms): 30 s (12 k-points) and 51 s (40 k-points) on 4 vCPUs (Intel Xeon 6975P-C).", "r²SCAN single point with band energies, 2 runs (24 atoms, 32 k-points): 94 s (bands at 7 k-points) and 3.0 min (bands at 62 k-points) on 4 vCPUs (Intel Xeon).", "r²SCAN single point with band energies (24 atoms, 32 k-points, bands at 32 k-points): 29 s on 16 vCPUs (AMD EPYC).", "r²SCAN+SOC single point with band energies (24 atoms, 20 k-points, with a search for the band edges over many further k-points): 68 s on 16 vCPUs (Intel Xeon).", "Together these used 50 vCPU-minutes."]}}